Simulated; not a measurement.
{"series": "The open step along [1-100] between (0001) terraces, on the (11-28) faces of hcp crystals", "what_changes": "the crystal", "about": "These values are gathered from the members' own records, and the series may have further members that aren't given here. A pair of members is compared in the methods that have both. The methods disagree on it if two put it in opposite orders, each by more than any stated margin, and it's otherwise too close to tell if one is within that margin. Signs are counted likewise. A percentage is null where the mean size is within the margin. Agreement between methods doesn't show that they're right.", "quantities": [{"quantity": "the step's energy, in meV/Å", "methods_and_checks": [{"for": ["Co"], "about": "Single points in VASP on PBEsol's structures, each stretched to the method's own bulk lattice, at 0 K and with no reconstruction. The slabs are about 18 Å thick, with 0.3 eV of smearing. The method missed our check against 13 measured step energies: r²SCAN+rVV10 was within 20% on Cu, Ag, Pt and Pb, but far off on TiN(111) and Nb(110). Its dipoles were 28% and 76% under two measured ones. For cobalt, r²SCAN+rVV10 may be unreliable. Unlike PBEsol, RPBE and the LDA, it puts the fcc crystal below the hcp one in our runs, and its energies of steps on fcc Co(100) are 53 to 71% above PBEsol's."}, {"for": ["Ru"], "about": "Single points in VASP on PBEsol's structures, each stretched to the method's own bulk lattice, at 0 K and with no reconstruction. The slabs are about 18 Å thick, with 0.3 eV of smearing. The method missed our check against 13 measured step energies: r²SCAN+rVV10 was within 20% on Cu, Ag, Pt and Pb, but far off on TiN(111) and Nb(110). Its dipoles were 28% and 76% under two measured ones."}], "members": [{"member": "Co", "r²SCAN+rVV10": 194.9, "PBEsol": 215.4, "RPBE": 169.8, "LDA": 232.2}, {"member": "Ru", "note": "In r²SCAN+rVV10, spin lowers the thinner slab by 6 meV for each period of step, so that method's values, which are without spin, aren't of its lowest state. The other methods weren't tried with spin.", "r²SCAN+rVV10": 265.3, "PBEsol": 267.6, "RPBE": 218.4, "LDA": 278.8}], "agreement": {"margin": 3.0, "all methods": {"on_each_member's_sign": {"agree": 2, "disagree": 0}, "on_each_pair's_order": {"agree": 1, "disagree": 0}}, "PBEsol against r²SCAN+rVV10": {"on_each_member's_sign": {"agree": 2, "disagree": 0}, "on_each_pair's_order": {"agree": 1, "disagree": 0}, "mean_difference": 11.4, "mean_absolute_difference_as_percent_of_the_mean_size": 5.0, "mean_absolute_difference_in_changes_between_members_as_percent_of_their_mean_size": 25.9}, "RPBE against r²SCAN+rVV10": {"on_each_member's_sign": {"agree": 2, "disagree": 0}, "on_each_pair's_order": {"agree": 1, "disagree": 0}, "mean_difference": -36.0, "mean_absolute_difference_as_percent_of_the_mean_size": 15.6, "mean_absolute_difference_in_changes_between_members_as_percent_of_their_mean_size": 31.0}, "LDA against r²SCAN+rVV10": {"on_each_member's_sign": {"agree": 2, "disagree": 0}, "on_each_pair's_order": {"agree": 1, "disagree": 0}, "mean_difference": 25.4, "mean_absolute_difference_as_percent_of_the_mean_size": 11.0, "mean_absolute_difference_in_changes_between_members_as_percent_of_their_mean_size": 33.8}}}, {"quantity": "the step's dipole, in debye for each period", "methods_and_checks": [{"for": ["Co"], "about": "Single points in VASP on PBEsol's structures, each stretched to the method's own bulk lattice, at 0 K and with no reconstruction. The slabs are about 18 Å thick, with 0.3 eV of smearing. The method missed our check against 13 measured step energies: r²SCAN+rVV10 was within 20% on Cu, Ag, Pt and Pb, but far off on TiN(111) and Nb(110). Its dipoles were 28% and 76% under two measured ones. For cobalt, r²SCAN+rVV10 may be unreliable. Unlike PBEsol, RPBE and the LDA, it puts the fcc crystal below the hcp one in our runs, and its energies of steps on fcc Co(100) are 53 to 71% above PBEsol's."}, {"for": ["Ru"], "about": "Single points in VASP on PBEsol's structures, each stretched to the method's own bulk lattice, at 0 K and with no reconstruction. The slabs are about 18 Å thick, with 0.3 eV of smearing. The method missed our check against 13 measured step energies: r²SCAN+rVV10 was within 20% on Cu, Ag, Pt and Pb, but far off on TiN(111) and Nb(110). Its dipoles were 28% and 76% under two measured ones."}], "members": [{"member": "Co", "r²SCAN+rVV10": 0.368, "PBEsol": 0.359, "RPBE": 0.345, "LDA": 0.342}, {"member": "Ru", "note": "In r²SCAN+rVV10, spin lowers the thinner slab by 6 meV for each period of step, so that method's values, which are without spin, aren't of its lowest state. The other methods weren't tried with spin.", "r²SCAN+rVV10": 0.399, "PBEsol": 0.392, "RPBE": 0.369, "LDA": 0.381}], "agreement": {"margin": 0.02, "all methods": {"on_each_member's_sign": {"agree": 2, "disagree": 0}, "on_each_pair's_order": {"agree": 1, "disagree": 0}}, "PBEsol against r²SCAN+rVV10": {"on_each_member's_sign": {"agree": 2, "disagree": 0}, "on_each_pair's_order": {"agree": 1, "disagree": 0}, "mean_difference": -0.008, "mean_absolute_difference_as_percent_of_the_mean_size": 2.1, "mean_absolute_difference_in_changes_between_members_as_percent_of_their_mean_size": 6.5}, "RPBE against r²SCAN+rVV10": {"on_each_member's_sign": {"agree": 2, "disagree": 0}, "on_each_pair's_order": {"agree": 1, "disagree": 0}, "mean_difference": -0.0265, "mean_absolute_difference_as_percent_of_the_mean_size": 6.9, "mean_absolute_difference_in_changes_between_members_as_percent_of_their_mean_size": 22.6}, "LDA against r²SCAN+rVV10": {"on_each_member's_sign": {"agree": 2, "disagree": 0}, "on_each_pair's_order": {"agree": 1, "disagree": 0}, "mean_difference": -0.022, "mean_absolute_difference_as_percent_of_the_mean_size": 5.7, "mean_absolute_difference_in_changes_between_members_as_percent_of_their_mean_size": 25.8}}}]}